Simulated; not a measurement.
{"formula": "CrMnIrSi", "space_group": "F-43m", "property": "magnetic moments under pressure", "method": {"name": "r²SCAN, from cells of slightly less and more volume with the shape and atoms relaxed, at 0 K", "program": "dft", "known_error": "In our tests of r²SCAN on three strongly magnetic metals, the net moment's fall with pressure was within 12% of the measured one in two of them, but three times too small in YFe₂, and in 29 crystals whose d ln m/d ln V was 1 or more, another meta-GGA found no magnetic order in half, and typically differed by a factor of two in the rest."}, "notes": ["r²SCAN can give V, Cr or Mn moments that are too large, or that the real metal lacks, and may then make it far too soft. In one test, on ten metals in which a third or more of the atoms were of those elements and had at least 1 μB, three bulk moduli were 24 to 43% below the measured ones, and the rest within 18%.", "The values leave out spin–orbit coupling.", "The remaining notes are on the crystal's structure and ground state.", "r²SCAN puts the magnetic metals Cr, Fe and Co too low in energy beside many of their compounds, so one that has been made can seem unstable, most of all where that element is among its competing phases.", "r²SCAN can give a metal moments that are too large, or that the real one lacks, and can choose the wrong order."], "values": {"log_moment_slope_with_log_volume": 1.43, "hydrostatic_bulk_modulus_GPa": 200}, "structure": {"cell": {"a": 5.889}, "sites": [["Cr", "4a", 0, 0, 0], ["Mn", "4c", 0.25, 0.25, 0.25], ["Ir", "4b", 0.5, 0.5, 0.5], ["Si", "4d", 0.75, 0.75, 0.75]], "relaxed_in": "r²SCAN", "starting_structure": "a calculated one from the Open Quantum Materials Database"}, "ground_state": {"method": "r²SCAN", "program": "dft", "energy_above_hull_meV_per_atom": 71, "magnetic_order": "ferrimagnetic"}, "notes_on_the_results": {"notes": ["With 2% less and more volume (steps of 0.02 in ln V), and the shape and atoms relaxed, in the same magnetic order, the pressure changes by +4.20 and −3.81 GPa, which is a bulk modulus of 200 GPa.", "The integral of the spin density's size, which is 1.52 μB per atom, changes by −2.88% when squeezed and by +2.86% when stretched, so d ln m/d ln V is 1.43. The net moment doesn't change."]}, "run_times": {"this_property": ["r²SCAN relaxation in a fixed cell, 3 runs (4 atoms, 16×16×16 k-mesh, spin-polarised, 1 step): 9 to 10 s each on 16 vCPUs (Intel Xeon), summing to 28 s."]}}